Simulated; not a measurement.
{"material": "A free film of antipolar orthorhombic (Pbca) HfO2 with (010) faces, 2 layers of cations thick, at its crystal's own lattice, bare", "series": ["A free film of HfO2 with faces that come from the fluorite cube's {100}, 2 layers of cations thick, at its crystal's own lattice, bare. What changes is the phase and its face.", "A free film of antipolar orthorhombic (Pbca) HfO2 with (010) faces, at its crystal's own lattice, bare. What changes is the thickness.", "A free film of a compound in the phase antipolar orthorhombic (Pbca) with (010) faces, 2 layers of cations thick, at its crystal's own lattice, bare. What changes is the compound."], "method": "Plane-wave PAW DFT in VASP 6.6.1, with static nuclei and a 600 eV cutoff, on a neutral periodic film of Hf8O16 with 14 Å of vacuum and a dipole correction. It was cut from the crystal's r²SCAN+rVV10 structure (indexed on a cell of 9.976, 5.215 and 5.042 Å at 90.0°, 90.0° and 90.0°), with a face of 5.042 × 9.976 Å at 90.0°. Energies are on a 2×1 k-mesh that is shifted off Γ. Levels are on a 2×2 one with Γ, which can miss a band's edge, and so are HSE06's energies, as differences from r²SCAN+rVV10's. One-shot HSE06 is HSE06's energy and levels on r²SCAN+rVV10's orbitals, without self-consistency. There is no vibrational energy, substrate or electrode. The learned potential PET-MAD, with an electrostatic term of ours, relaxed 1713 arrangements of a face on 5 cuts of the crystal, with the inside held, and then 108 whole films. It also relaxed 14 starts made from the forms that like films take at another thickness or strain, in a smaller cell or in a like compound. With steps from PET-MAD, r²SCAN+rVV10 relaxed 7 structures, and this is the lowest. The others ended +0.01, +0.01, +0.01, +0.34, +4.33 and +4.68 eV from it. One that only DFT keeps may have little or no barrier against leaving its phase. No larger cell was searched, and no other phase unless this film or a like one fell into it. Every atom was free, with no symmetry. The other functionals' values are single points on that structure and on its crystal's. By our own marks, a film keeps its phase if at most a twentieth of its middle layers' bonds break, as few are new, and as vectors they lie within 0.35 Å of the crystal's on average. A bond that moves by over 1.2 Å counts as broken.", "known_errors": ["r²SCAN+rVV10's bare surface energies, as means over Wulff shapes, against 17 measured on oxides, nearly all by calorimetry on powders: 28% off on average (our mark is 25%), and 7 are too large in size; the changes between them are 79% off (mark 50%), and 37 of 49 go the right way. This missed our marks. The measurements disagree too: monoclinic ZrO2 has 3.45 J/m² by its heat of solution (Radha et al., 2009), and 1.93 by that of adsorbing water (Drazin and Castro, 2015).", "r²SCAN+rVV10's shifts of the outer atoms, against 18 from diffraction on TiO2, Al2O3, MgO and ZnO: 64% off on average (our mark is 40%), and 12 are too large in size; 16 of 18 have the right sign. This missed our marks.", "The crystals' ionisation energies in HSE06, one-shot or self-consistent, against 9 from photoemission on oxides and GaN: 7% off on average (our mark is 10%), and 3 are too large in size; the changes between them are 71% off (mark 50%), and 24 of 27 go the right way. This missed our marks.", "A search with twice the effort, from another seed, found a lower form, by over 0.02 J/m², in 0 of 40 bare films that keep their phase. The largest gain was 0.00 J/m², or 0% of their mean surface energy.", "The records give the forms so found, but a film with no such start may have missed as much.", "In PBEsol, Quantum ESPRESSO's energies for each area differ from VASP's by 1.1% on average, in 82 of our bare films.", "On average over the 348 of our bare HfO2 films that had both, one-shot HSE06 differs from self-consistent HSE06 by 0.3% in the energy for each area, +0.05 eV (+0.6%) in the ionisation energy and +0.13 eV (+2.5%) in the gap.", "Another code, our DFT code, with its own PAW files, puts the polar, antipolar and tetragonal crystals' r²SCAN+rVV10 energies over the monoclinic's within 2.1 meV per cation of VASP's, and within 3.5%."], "doubts": ["Some of these results are doubtful; see the notes after them."], "thickness_at_the_crystal's_density_nm": 0.52, "r²SCAN+rVV10_phase": "Of the 28 bonds that its middle has as cut, it has broken 0, and it has made 4 new. As vectors they lie 0.63 Å from the crystal's. The coordination there is 5.3. So it has left its phase, as it was cut.", "energies": {"about": "The film's energy over that of its crystal, for the area of its two faces, so it's their mean.", "excess_energy_J_per_m2": {"r²SCAN+rVV10": 1.713, "r²SCAN": 1.465, "PBEsol": 1.347, "LDA": 1.564, "one-shot HSE06": 1.29, "HSE06": 1.286, "spread_as_percent_of_the_main_value": 25}, "the_compound's_usual_phase": "monoclinic (P2₁/c)", "the_film's_energy_over_that_phase's_crystal_meV_per_cation": {"r²SCAN+rVV10": 1368.5, "r²SCAN": 1193.6, "PBEsol": 1099.4, "LDA": 1256.8, "one-shot HSE06": 1069.5, "HSE06": 1067.4}, "its_own_crystal's_part_of_that_meV_per_cation": {"r²SCAN+rVV10": 24.0, "r²SCAN": 44.1, "PBEsol": 42.3, "LDA": 28.9, "one-shot HSE06": 56.9, "HSE06": 57.8}}, "r²SCAN+rVV10_stress": {"about": "The film's stress beyond its crystal's, as the mean of its two faces. It's positive where a face would shrink, and x is along the cell's first axis.", "excess_stress_N_per_m": {"xx": -1.54, "yy": -3.59, "xy": 0.0}}, "levels_eV": {"the_top's_vacuum_over_the_bottom's": {"r²SCAN+rVV10": 0.0, "r²SCAN": 0.0, "PBEsol": 0.0, "LDA": 0.0, "HSE06": 0.0}, "about_the_edges": "Against the vacuum beside each face. The film's own edges are its last filled and first empty levels, wherever in the film they lie.", "the_film's_own_edges": {"r²SCAN+rVV10": {"top": {"ionisation_energy": 8.37, "electron_affinity": 3.86}, "bottom": {"ionisation_energy": 8.37, "electron_affinity": 3.86}, "gap": 4.51}, "one-shot HSE06": {"top": {"ionisation_energy": 9.14, "electron_affinity": 3.44}, "bottom": {"ionisation_energy": 9.13, "electron_affinity": 3.44}, "gap": 5.7}, "HSE06": {"top": {"ionisation_energy": 9.14, "electron_affinity": 3.54}, "bottom": {"ionisation_energy": 9.14, "electron_affinity": 3.54}, "gap": 5.59}}}, "r²SCAN+rVV10_structure": {"about": "Coordinations are Hoppe's effective ones, with their weighted bond lengths. An anion's charge is Bader's, with its hydrogens'. A face's anions are those down to 1.2 Å under its outer layer of cations.", "space_group_within_0.05_A": "Pbcm", "its_cut_leaves_two_like_faces": true, "the_crystal": {"coordination": 6.9, "bond_A": 2.132, "bader_charge_e": 2.66, "anions": ["8 O on 3 cations at 2.10 Å, -1.32 e", "8 O on 4 cations at 2.17 Å, -1.34 e"]}, "layers_of_cations_from_the_top": {"coordination": [5.3, 5.3], "bond_A": [2.049, 2.049], "bader_charge_e": [2.56, 2.56]}, "spacings_between_them_A": [2.303], "their_changes_from_the_crystal's_percent": [-11.7], "each_face's_anions_and_any_foreign_ones_inside": {"top": ["4 O on 2 cations at 1.95 Å, -1.20 e", "4 O on 4 cations at 2.17 Å, -1.35 e"], "bottom": ["4 O on 2 cations at 1.95 Å, -1.20 e", "4 O on 4 cations at 2.17 Å, -1.35 e"]}, "cell_A": [[5.042, 0.0, 0.0], [0.0, 9.976, 0.0], [0.0, 0.0, 18.5]], "fractional_positions": {"O": "0.5167 0.7356 0.6216; 0.9827 0.2355 0.6216; 0.5162 0.0147 0.6216; 0.9826 0.5146 0.6215; 0.4579 0.4989 0.5232; 0.0412 0.7512 0.5232; 0.0410 0.9989 0.5232; 0.4579 0.2512 0.5231; 0.5410 0.9989 0.4768; 0.9579 0.2512 0.4768; 0.5412 0.7512 0.4768; 0.9579 0.4989 0.4768; 0.0166 0.7356 0.3785; 0.4826 0.5145 0.3784; 0.0162 0.0146 0.3784; 0.4827 0.2355 0.3784", "Hf": "0.7495 0.1251 0.5642; 0.7495 0.6251 0.5642; 0.3594 0.8751 0.5603; 0.1397 0.3750 0.5603; 0.8594 0.8751 0.4397; 0.6397 0.3750 0.4397; 0.2495 0.6250 0.4358; 0.2495 0.1250 0.4358"}}, "notes_on_the_results": {"doubts": ["This film has left the phase that it was cut from, so its values are those of what it became, and its energy for each area isn't that phase's surface energy. "]}, "run_times": ["a crystal's r²SCAN+rVV10 relaxation in VASP, with steps from PET-MAD, 3 runs (12 to 24 atoms): 415 to 482 s each on 16 vCPUs (AMD EPYC).", "a search of the faces with the learned potential PET-MAD, 6 runs (24 atoms): 108 to 440 s each on 16 vCPUs (AMD EPYC, Intel Xeon).", "a film's r²SCAN+rVV10 relaxation in VASP, with steps from PET-MAD, 7 runs (24 atoms): 485 to 1,197 s each on 16 vCPUs (AMD EPYC, Intel Xeon).", "relaxations with the learned potential PET-MAD, 3 runs (24 atoms): 42 to 57 s each on 8 vCPUs (AMD EPYC, Intel Xeon).", "a film's single points in VASP, in r²SCAN+rVV10, r²SCAN, PBEsol and the LDA, with Bader's charges by critic2 (24 atoms): 392 s on 16 vCPUs (AMD EPYC).", "a film's one-shot HSE06 single point in VASP, after one in r²SCAN+rVV10 (24 atoms): 300 s on 16 vCPUs (AMD EPYC).", "a film's HSE06 single point in VASP, after one in r²SCAN+rVV10 (24 atoms): 1,216 s on 16 vCPUs (AMD EPYC).", "a crystal's single points in VASP, in r²SCAN+rVV10, r²SCAN, PBEsol and the LDA, with Bader's charges by critic2 (24 atoms): 332 s on 8 vCPUs (AMD EPYC).", "a crystal's one-shot HSE06 single point in VASP, after one in r²SCAN+rVV10, 2 runs (24 atoms): 238 to 367 s each on 16 vCPUs (AMD EPYC).", "a crystal's HSE06 single point in VASP, after one in r²SCAN+rVV10, 3 runs (12 to 24 atoms): 583 to 3,796 s each on 32 vCPUs (AMD EPYC).", "a crystal's single points in VASP, in r²SCAN+rVV10, r²SCAN, PBEsol and the LDA, with Bader's charges by critic2, 2 runs (12 to 24 atoms): 176 to 325 s each on 16 vCPUs (AMD EPYC).", "a crystal's one-shot HSE06 single point in VASP, after one in r²SCAN+rVV10 (12 atoms): 135 s on 8 vCPUs (AMD EPYC).", "a crystal's r²SCAN+rVV10 relaxation in VASP, with steps from PET-MAD, 6 runs (12 atoms): 264 to 519 s each on 8 vCPUs (AMD EPYC)."]}